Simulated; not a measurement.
{"formula": "Rb2In2Sb3", "space_group": "P2_1/c", "property": "relaxed structure and formation energy", "method": {"name": "r²SCAN+rVV10", "program": "dft"}, "notes": ["A learned potential took the relaxation's first steps, and DFT finished it. No distortion of lower symmetry was looked for, except any that an order of spins or orbitals brings, so the crystal may be unstable against one.", "The values with spin–orbit coupling rest on a further run, with no atom moved. All the others leave it out.", "The hull is built from a list of measured and predicted phases of these elements, in the same method. Most of those were relaxed by a learned potential and then loosely by DFT, which in a few left the potential's cell as it was.", "A label such as Rb1 counts that element's sites, in the structure's order.", "The formation energy is relative to bcc Rb, fcc In and rhombohedral Sb.", "Our list of phases has no other structure of this formula, so none was compared.", "Without spin–orbit coupling, a narrow gap in r²SCAN+rVV10 of a compound of Sb, Te, Hg or Tl can be too wide as well as too narrow."], "values": {"formation_energy_eV_per_atom": -0.494, "energy_above_hull_meV_per_atom": 0, "cohesive_energy_eV_per_atom": 2.69, "band_gap_eV": 1.17, "gap_is_direct": false, "least_direct_gap_eV": 1.21, "density_g_per_cm3": 4.96, "volume_Å3_per_atom": 36.6, "magnetic_order": "none", "formation_energy_with_spin_orbit_eV_per_atom": -0.496, "band_gap_with_spin_orbit_eV": 1.08, "least_direct_gap_with_spin_orbit_eV": 1.12, "dimensions_of_bonding": 3, "is_polar": false, "nearest_neighbours_Å": {"In–Sb": 2.82, "Rb–Sb": 3.54, "Rb–In": 3.6}, "neighbours": {"Rb1": "7 Sb at 3.54 to 4.23 Å, 2 In at 3.66 and 3.69 Å and 3 Rb (1 at 3.97, 1 at 4.24 and 1 at 4.37 Å)", "Rb2": "6 Sb at 3.59 to 3.99 Å, 1 In at 3.89 Å and 3 Rb (1 at 4.24, 1 at 4.37 and 1 at 4.47 Å)", "Rb3": "6 Sb at 3.61 to 3.82 Å, 1 In at 3.81 Å and 3 Rb (1 at 4.26, 1 at 4.34 and 1 at 4.45 Å)", "Rb4": "2 In at 3.60 and 3.70 Å, 7 Sb at 3.75 to 4.26 Å and 4 Rb at 4.26 to 4.56 Å [1 more In at 4.33 Å]", "In1": "4 Sb (2 at 2.88, 1 at 2.89 and 1 at 2.94 Å), 2 Rb at 3.66 and 3.69 Å and 1 In at 3.68 Å", "In2 and In3": "4 Sb at 2.82 to 2.97 Å, 1 In at 3.65 to 3.68 Å and 1 Rb at 3.81 to 3.89 Å", "In4": "4 Sb (3 at 2.86 and 1 at 2.88 Å), 2 Rb at 3.60 and 3.70 Å and 1 In at 3.65 Å", "Sb1 and Sb6": "3 In at 2.86 to 2.89 Å and 5 Rb at 3.65 to 4.26 Å", "Sb2 and Sb5": "3 In at 2.82 to 2.97 Å and 4 Rb at 3.56 to 4.15 Å", "Sb3 and Sb4": "1 Sb at 2.87 Å, 2 In at 2.86 to 2.94 Å and 4 Rb at 3.54 to 3.99 Å"}, "lowest_mixture_of_other_formulas": [{"formula": "RbInSb", "space_group": "C2/m", "share_of_atoms": 0.714, "formation_energy_eV_per_atom": -0.509, "structure_is_from": "OQMD"}, {"formula": "RbInSb4", "space_group": "Pnma", "share_of_atoms": 0.286, "formation_energy_eV_per_atom": -0.3, "structure_is_by_analogy": true}], "energy_above_that_mixture_meV_per_atom": -44}, "measured": ["Measured at an unlisted temperature: a = 15.555 Å, b = 7.569 Å, c = 17.362 Å and β = 90.60° (Gourdon et al., Acta Crystallographica C, 1996; COD 2005745). The relaxed volume is 0.3% larger. In the measured cell, the relaxed fractional coordinates put every atom within 0.04 Å of its measured place.", "Measured: volume 36.50 Å³/atom (293 K, diffraction)."], "structure": {"cell": {"a": 15.621, "b": 7.576, "c": 17.319, "beta": 90.65}, "sites": [["Rb", "4e", 0.0566, 0.0526, 0.1007], ["Rb", "4e", 0.1536, 0.5427, 0.0218], ["Rb", "4e", 0.3586, 0.0272, 0.008], ["Rb", "4e", 0.4237, 0.533, 0.1106], ["In", "4e", 0.0933, 0.7377, 0.2599], ["In", "4e", 0.1842, 0.2209, 0.3315], ["In", "4e", 0.3186, 0.7357, 0.3236], ["In", "4e", 0.4071, 0.2123, 0.2706], ["Sb", "4e", 0.0228, 0.0386, 0.3382], ["Sb", "4e", 0.1707, 0.5653, 0.3917], ["Sb", "4e", 0.2481, 0.6658, 0.6749], ["Sb", "4e", 0.2517, 0.2129, 0.1789], ["Sb", "4e", 0.3366, 0.0551, 0.4062], ["Sb", "4e", 0.4749, 0.5374, 0.3288]], "relaxed_in": "r²SCAN+rVV10", "before_relaxation": {"source": "a measured one from the Crystallography Open Database", "space_group": "P2_1/c", "cell": {"a": 15.555, "b": 7.569, "c": 17.362, "beta": 90.6}, "sites": [["Rb", "4e", 0.0571, 0.0548, 0.0993], ["Rb", "4e", 0.1533, 0.5439, 0.0217], ["Rb", "4e", 0.3586, 0.0275, 0.0079], ["Rb", "4e", 0.4234, 0.5326, 0.1093], ["In", "4e", 0.0933, 0.7385, 0.2598], ["In", "4e", 0.1839, 0.2211, 0.3304], ["In", "4e", 0.3186, 0.7359, 0.3227], ["In", "4e", 0.407, 0.2115, 0.2703], ["Sb", "4e", 0.023, 0.0392, 0.3372], ["Sb", "4e", 0.1707, 0.5647, 0.3901], ["Sb", "4e", 0.2479, 0.6651, 0.6754], ["Sb", "4e", 0.2519, 0.2131, 0.1791], ["Sb", "4e", 0.3359, 0.0544, 0.4048], ["Sb", "4e", 0.4743, 0.5367, 0.3277]]}}, "notes_on_the_results": {"notes": ["The relaxed crystal is itself among the listed phases, one from the Materials Project, and the Materials Project or the COD lists a sample in its space group.", "No moments survive from a start with parallel spins.", "The band gap is indirect, from Γ to the zone-boundary point k = (0, 0.5, 0). The least direct gap lies at Γ. Here k is in the reciprocal axes of the conventional cell."], "on_the_method": {"known_error": "On compounds with a large volume per atom in our tests, it missed measured formation enthalpies by 0.06 eV per atom and volumes by 1.7% on average. Its competing phases and elements may have used any of our builds. Put on one zero, their energies agreed within 0.13 meV per atom in nine of ten, but about one magnetic run in fifty ended in another state."}}, "run_times": {"relaxation_and_ground_state": ["The learned potential PET-MAD, first guess at the structure, which DFT may not use (56 atoms): 15 s on 4 vCPUs (AMD EPYC).", "r²SCAN+rVV10 single point, 2 runs (56 atoms): 31 s (4 k-points) and 51 s (6 k-points, spin-polarised) on 16 vCPUs (Intel Xeon).", "r²SCAN+rVV10 relaxation, 2 runs (56 atoms): 67 s (6 k-points, 7 steps) and 79 s (24 k-points, 2 steps) on 16 vCPUs (Intel Xeon).", "r²SCAN+rVV10 single point with band energies, 2 runs (56 atoms, 6 k-points): 74 s (bands at 22 k-points) and 87 s (bands at 35 k-points) on 16 vCPUs (Intel Xeon).", "r²SCAN+rVV10+SOC single point with band energies (56 atoms, 4 k-points, bands at 12 k-points): 5.4 min on 16 vCPUs (Intel Xeon).", "Together these used 3.2 vCPU-hours."]}}